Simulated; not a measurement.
{"formula": "FeGa2S4", "space_group": "I-4", "property": "altermagnetism and spin splitting", "method": {"name": "r²SCAN", "program": "dft", "known_error": "Its classing of a given order agreed with a second analysis for all 137 antiferromagnets in our tests, so it is as sure as the calculated order and structure."}, "notes": ["The remaining notes are on the crystal's structure and ground state.", "r²SCAN can choose the wrong magnetic order, or give one to a crystal that really has none."], "caution": "The crystal's structure or ground state is in some doubt; see the notes after the results.", "structure": {"cell": {"a": 5.389, "c": 10.209}, "sites": [["Fe", "2a", 0, 0, 0], ["Ga", "2b", 0, 0, 0.5], ["Ga", "2c", 0, 0.5, 0.25], ["S", "8g", 0.252, 0.2553, 0.8716]], "relaxed_in": "r²SCAN", "starting_structure": "a calculated one from the Alexandria database"}, "values": {"is_altermagnet": false, "largest_spin_moment_within_a_sphere_μB": 3.3}, "ground_state": {"method": "r²SCAN", "program": "dft", "energy_above_hull_meV_per_atom": 9, "magnetic_order": "antiferromagnetic"}, "notes_on_the_results": {"notes": ["In the calculated order, spins are opposed in all of the Fe–Fe pairs at 5.39 Å and in half at 6.37 Å. The real crystal's pattern can be another.", "It isn't an altermagnet, since a translation takes one spin's atoms to the other's, which makes the two spins' bands the same at every k-point. None of the orders that were searched is one.", "The remaining notes are on the crystal's structure and ground state.", "The crystal lies 9 meV per atom above another structure of this formula, one from our own calculations in space group P-42m.", "Without a U, the gap in r²SCAN of a compound with moments on an open d shell can be several times too narrow."]}}